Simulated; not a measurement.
{"formula": "Rh5SnSi", "space_group": "P4/mmm", "property": "Mössbauer parameters", "of": {"nucleus": "119Sn"}, "method": {"name": "r²SCAN", "program": "dft", "known_error": "In our tests its isomer shifts missed 27 measured ones by 0.12 mm/s on average, and its splittings were typically a quarter off, and too large for tin(II)."}, "notes": ["The parameters are for atoms at rest. Velocities are for the γ ray of 23.87 keV. The splitting has the sign of eQVzz, for the excited level's tabulated quadrupole moment Q of −132 mb (Stone, IAEA, INDC(NDS)-0833, 2021).", "The isomer shift is against CaSnO₃ or SnO₂, from the density at the nucleus by a straight line that is fitted to the measured shifts of 27 sites. How well it ranks similar crystals hasn't been tested.", "Spin–orbit coupling is left out, which can move the gradients at and beside Sn. In our tests it moved some heavy elements' by next to nothing, and Bi's in Bi₂Se₃ by over half."], "structure": {"cell": {"a": 4.014, "c": 6.461}, "sites": [["Rh", "1a", 0, 0, 0], ["Rh", "4i", 0, 0.5, 0.2907], ["Sn", "1c", 0.5, 0.5, 0], ["Si", "1b", 0, 0, 0.5]], "relaxed_in": "r²SCAN", "starting_structure": "a calculated one from the Alexandria database"}, "values": {"sites": {"Sn": {"isomer_shift_mm_per_s": 1.27, "quadrupole_splitting_mm_per_s": 0.15, "Vzz_1e21_V_per_m2": -1.76, "asymmetry": 0, "Vzz_axis": "along c"}}}, "ground_state": {"method": "r²SCAN", "program": "dft", "energy_above_hull_meV_per_atom": 86, "magnetic_order": "none"}, "notes_on_the_results": {"notes": ["By Löwdin's projections, Sn's valence shell holds 1.29 s and 2.68 p electrons, of which the p orbital along the axis of Vzz holds 0.91 electrons, and the two across it 0.89 each on average. These counts move charge from anions to cations, so they compare only between sites with like neighbours, and to about 0.03 electron. In our tests an imbalance of under 0.2 electron followed the gradient poorly. In a few test crystals an s electron was worth about +3.6 mm/s of shift, and a p electron −0.4."]}, "run_times": {"this_property": ["r²SCAN single point with electric field gradients (7 atoms, 3,600 k-points): 7 s on 16 vCPUs (AMD EPYC).", "r²SCAN single point with electric field gradients (7 atoms, 1,694 k-points): 24 s on 4 vCPUs (Intel Xeon).", "r²SCAN single point (7 atoms, 810 k-points): 16 s on 4 vCPUs (Intel Xeon).", "Together these used 4.5 vCPU-minutes."]}}